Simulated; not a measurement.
{"formula": "Ba2SmSbO6", "space_group": "Fm-3m", "property": "lattice thermal conductivity", "of": {"temperature_K": 300}, "method": {"name": "harmonic phonons by finite displacements in r²SCAN", "program": "Our DFT code for the forces and phonopy 4.13 for the interpolation, with our own scripts for the force constants and sums", "known_error": "In our tests of r²SCAN, 11 of 136 crystals with a measured structure had an imaginary mode, and in 7 crystals whose lowest mode was at 20i to 73i cm⁻¹, VASP's lay within 9 cm⁻¹ of it."}, "notes": ["Our tests of these vibrations against measurement had no crystal with a partly filled 4f shell in the core.", "The values leave out spin–orbit coupling.", "The remaining notes are on the crystal's structure and ground state.", "Sm is calculated as trivalent, with its 4f electrons held in the core, so their moment and levels are left out. Its PAW file is pslibrary's, regenerated with an added f projector that was set by agreement with VASP.", "Sm's empty 4f level may really lie below the conduction band, and narrow the gap.", "The gap in r²SCAN is usually too narrow, unless a real 4f level lies inside it.", "The ground state's values with spin–orbit coupling are our DFT code's without it, plus the changes that VASP finds in r²SCAN, since our DFT code can't add it with our PAW files that hold 4f electrons in the core."], "caution": "Some of these results are doubtful; see the notes after them.", "values": {"conductivity_W_per_m_K": null}, "structure": {"cell": {"a": 8.537}, "sites": [["Ba", "8c", 0.25, 0.25, 0.25], ["Sm", "4a", 0, 0, 0], ["Sb", "4b", 0.5, 0.5, 0.5], ["O", "24e", 0.267, 0, 0]], "relaxed_in": "r²SCAN", "starting_structure": "a measured one from the Crystallography Open Database"}, "ground_state": {"method": "r²SCAN", "program": "our DFT code", "energy_above_hull_meV_per_atom": 0, "magnetic_order_without_4f_moments": "none"}, "notes_on_the_results": {"notes": ["No conductivity was calculated, since the Boltzmann equation needs every phonon to be real.", "There are imaginary modes at 3 of the 8 wavevectors that were calculated. The lowest calculated mode is 75i cm⁻¹ at Γ. It has 100% of its kinetic energy on O. O moves furthest. So the crystal would distort at 0 K, unless zero-point motion prevents it. Heat can make such a structure stable, which harmonic phonons can't show."]}, "run_times": {"this_property": ["Our DFT code, r²SCAN single point, 27 runs: from 7 s (10 atoms, 4×4×4 k-mesh) to 66 s (40 atoms, 16 k-points) on 4 vCPUs, summing to 15 min.", "Our DFT code, r²SCAN single point, 11 runs (40 atoms, 16 k-points): 12 to 49 s each on 16 vCPUs, summing to 4.9 min.", "Our DFT code, r²SCAN DFPT permittivity and Born charges with their ground state (10 atoms, 4×4×4 k-mesh, 4×4×4 k-mesh for the field's response in a reduced basis, 8×8×8 k-mesh for the sum of the electric susceptibility): 39 s on 4 vCPUs (AMD EPYC 9R45).", "phonopy, phonon spectrum and thermal properties from given force constants (10 atoms): 3 s on 4 vCPUs (AMD EPYC).", "phonopy, phonon density of states from given force constants (10 atoms): 3 s on 4 vCPUs (AMD EPYC).", "Together these used 2.4 vCPU-hours."]}}